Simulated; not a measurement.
{"material": "amorphous Al₀.₇Y₀.₃O₁.₅ on Si", "family": "amorphous insulators on silicon, germanium and other cubic channels", "design": {"channel": "Si", "host": "Al", "guest": "Y", "share": 0.3, "nitrogen": 0}, "what": "one periodic stack of amorphous Al₀.₇Y₀.₃O₁.₅ and Si(001), with two interfaces", "formula": "Al35Y15O91Si88", "method": "A stack is periodic, with two abrupt interfaces on Si(001), and has no native oxide, interlayer, hydrogen or fixed charge. The insulator has just enough extra anions to take the electrons of the faces' cut bonds. The insulator was melted and quenched between the faces by the learned potential PET-MAD, with every mass set to 25 u, under restraints that keep the channel whole, its back bonds free of anions, the anions apart and the film unpolarised. Then r²SCAN relaxed it for up to about eight steps at one k-point, with the channel's inner planes held, and lined up the two sides by the potentials at their atoms. The insulator's edges are medians over 6 cells of the glass alone, which PET-MAD quenched and r²SCAN relaxed. They are from PBE0 with 1/ε∞ of exact exchange, in one snapshot of PET-MAD's zero-point and 300 K vibrations. The channel's edges are HSE06's at r²SCAN's lattice, with the valence edge raised as spin–orbit coupling raises r²SCAN's. The code is our DFT code, but for the channel's lattice and spin–orbit shift and the glass's ε∞, which are VASP's.", "check_against_measurements": {"summary": "This method failed its check, against internal photoemission from one group on 12 channels and photoemission from seven groups on silicon. Between channels, a change in the insulator's conduction edge over the channel's valence edge was 0.68 eV off (root mean square), where 0.5 was allowed and predicting no change gives 0.70. A change of insulator was 0.69 eV off for electrons, against 0.64, and 0.87 for holes, against 0.92. Without silica, both were about twice as far off as predicting no change. Against internal photoemission, the conduction edges of insulators other than silica lay 0.5 eV too low on silicon, on average, and 0.5 eV too high on germanium. Barriers for holes were 0.7 eV too high on average, and Al₂O₃'s and HfO₂'s on silicon 0.9 to 2.3 eV too high. Nine of the alloy channels weren't compared, SiGe among them. The channel's gap, which the barrier for electrons subtracts, is unchecked, as are the density, the permittivity and the bonds.", "properties": {}}, "caveats": ["The potential feels no long-range field, and it sets where the ions near the interface end up, and so the interface's dipole. Melting eight pairs again in r²SCAN moved their mean barriers by up to 0.7 eV, and the standard errors leave that out.", "A stack has a gap if r²SCAN gives it over 0.3 eV at its one k-point. The others are averaged in, and the mean is unsound if they are the majority.", "By our own rule, a cell is partly crystallised if its cations' strongest Bragg peak is over half a perfect crystal's. Glassy ones have 0.15 to 0.4 of it, and some lie between.", "The hybrid's gaps of these glasses can miss those of real films by about 2 eV either way. Silica's is 9.9 eV against a measured 8.9 (Afanas'ev and Stesmans, 2000)."], "why_null": "On silicon, melts by this potential put the conduction edges of Al₂O₃, AlN and ZrO₂ 0.9 to 1.7 eV below those from internal photoemission, so such melts' barriers are left null where the cations are mostly Al or mostly Zr.", "against_photoemission": "This very pair wasn't compared. In the check's Al₂O₃ on Si, the insulator's conduction edge over the channel's valence edge is 1.37 eV below the median of 4 series of measurements (whose values span 0.6 eV), and the barrier for holes is 1.87 eV above the median of 6 series of measurements (whose values span 1.0 eV). This design may miss by another amount.", "this_stack": {"electron_barrier_ev": null, "hole_barrier_ev": null, "r2scan_gap_at_one_k_point_ev": 1.188}, "mean_of_all_stacks": {"electron_barrier_ev": null, "hole_barrier_ev": null, "percent_with_a_gap": 100.0}, "partly_crystallised": false, "strongest_bragg_peak_of_the_cations": 0.19, "mean_atom_of_the_channel_faces": {"bonds_to_insulator_anions": 2.0, "bonds_to_insulator_cations": 0.0, "bonds_along_the_face": 0.0, "share_with_under_four_bonds": 0.0}, "largest_force_left_ev_angstrom": 0.11, "quench_ps": 13.8, "structure_from_learned_potential": {"lattice_angstrom": [[10.88, 0.0, 0.0], [0.0, 10.88, 0.0], [0.0, 0.0, 31.51]], "sites_fractional": [["Si", 0.986, 0.9752, 0.4259], ["Si", 0.268, 0.2739, 0.4284], ["Si", 0.0227, 0.5257, 0.4377], ["Si", 0.2217, 0.7432, 0.4334], ["Si", 0.534, 0.0223, 0.4339], ["Si", 0.7359, 0.2388, 0.4358], ["Si", 0.4741, 0.4779, 0.4308], ["Si", 0.7774, 0.7632, 0.4271], ["Si", 0.1246, 0.3848, 0.3897], ["Si", 0.3784, 0.1214, 0.3912], ["Si", 0.1231, 0.8692, 0.3834], ["Si", 0.3706, 0.631, 0.392], ["Si", 0.6262, 0.3755, 0.3901], ["Si", 0.8756, 0.1303, 0.3907], ["Si", 0.6292, 0.8769, 0.3889], ["Si", 0.8833, 0.6184, 0.3879], ["Si", 0.0019, 0.2533, 0.3469], ["Si", 0.2528, 0.0014, 0.3457], ["Si", 0.9975, 0.7455, 0.3428], ["Si", 0.251, 0.5054, 0.3458], ["Si", 0.5006, 0.2489, 0.3463], ["Si", 0.7534, 0.0035, 0.3456], ["Si", 0.4997, 0.7505, 0.3472], ["Si", 0.7494, 0.4991, 0.3461], ["Si", 0.125, 0.125, 0.3021], ["Si", 0.375, 0.375, 0.3021], ["Si", 0.125, 0.625, 0.3021], ["Si", 0.375, 0.875, 0.3021], ["Si", 0.625, 0.125, 0.3021], ["Si", 0.875, 0.375, 0.3021], ["Si", 0.625, 0.625, 0.3021], ["Si", 0.875, 0.875, 0.3021], ["Si", 0.0, 0.0, 0.259], ["Si", 0.25, 0.25, 0.259], ["Si", 0.0, 0.5, 0.259], ["Si", 0.25, 0.75, 0.259], ["Si", 0.5, 0.0, 0.259], ["Si", 0.75, 0.25, 0.259], ["Si", 0.5, 0.5, 0.259], ["Si", 0.75, 0.75, 0.259], ["Si", 0.125, 0.375, 0.2158], ["Si", 0.375, 0.125, 0.2158], ["Si", 0.125, 0.875, 0.2158], ["Si", 0.375, 0.625, 0.2158], ["Si", 0.625, 0.375, 0.2158], ["Si", 0.875, 0.125, 0.2158], ["Si", 0.625, 0.875, 0.2158], ["Si", 0.875, 0.625, 0.2158], ["Si", 0.0, 0.25, 0.1726], ["Si", 0.25, 0.0, 0.1726], ["Si", 0.0, 0.75, 0.1726], ["Si", 0.25, 0.5, 0.1726], ["Si", 0.5, 0.25, 0.1726], ["Si", 0.75, 0.0, 0.1726], ["Si", 0.5, 0.75, 0.1726], ["Si", 0.75, 0.5, 0.1726], ["Si", 0.125, 0.125, 0.1295], ["Si", 0.375, 0.375, 0.1295], ["Si", 0.125, 0.625, 0.1295], ["Si", 0.375, 0.875, 0.1295], ["Si", 0.625, 0.125, 0.1295], ["Si", 0.875, 0.375, 0.1295], ["Si", 0.625, 0.625, 0.1295], ["Si", 0.875, 0.875, 0.1295], ["Si", 0.9955, 0.0047, 0.0852], ["Si", 0.2494, 0.2478, 0.0879], ["Si", 0.0013, 0.5015, 0.0856], ["Si", 0.2464, 0.7462, 0.0872], ["Si", 0.5001, 0.003, 0.0861], ["Si", 0.7482, 0.2506, 0.0838], ["Si", 0.5045, 0.4973, 0.0846], ["Si", 0.7467, 0.7509, 0.0854], ["Si", 0.1249, 0.3669, 0.0443], ["Si", 0.37, 0.1261, 0.0438], ["Si", 0.1164, 0.8683, 0.0452], ["Si", 0.3689, 0.619, 0.0444], ["Si", 0.6226, 0.3695, 0.037], ["Si", 0.8702, 0.1264, 0.0384], ["Si", 0.6203, 0.8766, 0.0421], ["Si", 0.8723, 0.6244, 0.0418], ["Si", 0.994, 0.2619, 0.9969], ["Si", 0.264, 0.9708, 0.0064], ["Si", 0.9619, 0.7842, 0.9997], ["Si", 0.2612, 0.4761, 0.0016], ["Si", 0.4638, 0.2667, 0.9964], ["Si", 0.7504, 0.9896, 0.9957], ["Si", 0.4711, 0.7651, 0.0035], ["Si", 0.7793, 0.4742, 0.9976], ["Al", 0.049, 0.4233, 0.7562], ["O", 0.1153, 0.7151, 0.6205], ["O", 0.8813, 0.1366, 0.8284], ["O", 0.8901, 0.8591, 0.8638], ["O", 0.251, 0.8252, 0.4756], ["Y", 0.309, 0.9033, 0.8659], ["O", 0.3777, 0.639, 0.5794], ["O", 0.8914, 0.6479, 0.6622], ["O", 0.213, 0.7147, 0.7302], ["O", 0.0744, 0.486, 0.7047], ["O", 0.0707, 0.9689, 0.809], ["Al", 0.3357, 0.7551, 0.7641], ["Al", 0.9089, 0.3575, 0.6301], ["O", 0.1429, 0.7789, 0.8849], ["O", 0.6745, 0.9336, 0.8207], ["O", 0.1978, 0.23, 0.4705], ["O", 0.987, 0.4787, 0.6007], ["O", 0.9027, 0.3827, 0.9848], ["Al", 0.6893, 0.3871, 0.7847], ["O", 0.4657, 0.0993, 0.6611], ["Al", 0.1952, 0.3925, 0.8272], ["O", 0.0294, 0.259, 0.6421], ["O", 0.1888, 0.0149, 0.9662], ["O", 0.1292, 0.2355, 0.8273], ["O", 0.7707, 0.533, 0.9505], ["O", 0.518, 0.5262, 0.4774], ["O", 0.4169, 0.617, 0.7652], ["Al", 0.5279, 0.7903, 0.9108], ["O", 0.0612, 0.0088, 0.4684], ["O", 0.7799, 0.2891, 0.4809], ["Al", 0.1054, 0.0434, 0.5731], ["Y", 0.8973, 0.8233, 0.5185], ["O", 0.8881, 0.1051, 0.6987], ["O", 0.2845, 0.5078, 0.641], ["Y", 0.1706, 0.3546, 0.6071], ["O", 0.8608, 0.8886, 0.9871], ["O", 0.7451, 0.7013, 0.474], ["O", 0.4949, 0.1928, 0.9544], ["O", 0.0814, 0.2023, 0.5584], ["O", 0.3717, 0.3846, 0.9819], ["O", 0.0762, 0.9161, 0.6941], ["Al", 0.0045, 0.8388, 0.9038], ["O", 0.4072, 0.3614, 0.6955], ["O", 0.8914, 0.5498, 0.7527], ["O", 0.0014, 0.4107, 0.8115], ["Al", 0.4865, 0.7544, 0.5779], ["Al", 0.3642, 0.2098, 0.685], ["O", 0.2436, 0.0913, 0.8883], ["Al", 0.5981, 0.0932, 0.6933], ["O", 0.2844, 0.1271, 0.7242], ["O", 0.9934, 0.7402, 0.9502], ["O", 0.6093, 0.7598, 0.6149], ["Al", 0.9597, 0.0038, 0.8461], ["O", 0.2065, 0.4324, 0.7736], ["Al", 0.964, 0.6444, 0.613], ["O", 0.0125, 0.2638, 0.7471], ["O", 0.6642, 0.7438, 0.8869], ["Al", 0.5477, 0.5947, 0.7351], ["O", 0.5402, 0.1026, 0.7455], ["O", 0.276, 0.2203, 0.6385], ["Al", 0.1604, 0.6747, 0.8421], ["O", 0.7715, 0.445, 0.8279], ["Al", 0.7773, 0.6803, 0.7575], ["O", 0.1977, 0.5306, 0.958], ["Y", 0.4958, 0.4013, 0.5501], ["Y", 0.8479, 0.4032, 0.5306], ["O", 0.5176, 0.705, 0.959], ["Al", 0.1746, 0.9434, 0.5008], ["O", 0.4701, 0.918, 0.5689], ["O", 0.3197, 0.7977, 0.6474], ["O", 0.8633, 0.694, 0.5705], ["O", 0.2487, 0.0552, 0.5351], ["O", 0.6768, 0.5, 0.5358], ["Al", 0.4454, 0.4661, 0.6554], ["O", 0.4852, 0.9451, 0.9068], ["Al", 0.2728, 0.6608, 0.6204], ["Al", 0.1257, 0.0999, 0.9262], ["O", 0.3669, 0.8692, 0.9914], ["O", 0.9655, 0.4865, 0.4826], ["O", 0.549, 0.4172, 0.6178], ["Al", 0.8157, 0.2473, 0.7085], ["Y", 0.0638, 0.8184, 0.7645], ["O", 0.6319, 0.1324, 0.4428], ["Al", 0.9795, 0.2426, 0.803], ["O", 0.2083, 0.5266, 0.8608], ["O", 0.4042, 0.8849, 0.741], ["Y", 0.087, 0.1309, 0.6925], ["O", 0.7909, 0.315, 0.5957], ["Al", 0.647, 0.2811, 0.6193], ["O", 0.1203, 0.6387, 0.4484], ["Al", 0.3912, 0.0413, 0.7568], ["Y", 0.3974, 0.0949, 0.5946], ["Y", 0.7052, 0.5454, 0.8831], ["O", 0.5518, 0.2164, 0.578], ["O", 0.8679, 0.887, 0.6196], ["O", 0.3999, 0.7225, 0.8855], ["O", 0.0342, 0.6583, 0.8094], ["Y", 0.665, 0.1207, 0.8077], ["O", 0.336, 0.311, 0.8487], ["Y", 0.272, 0.5281, 0.7189], ["Al", 0.1639, 0.8598, 0.6507], ["O", 0.6912, 0.0344, 0.9517], ["Al", 0.9068, 0.5513, 0.8203], ["O", 0.0562, 0.2286, 0.9512], ["O", 0.5233, 0.4486, 0.8871], ["O", 0.1663, 0.9991, 0.6209], ["O", 0.474, 0.5994, 0.6843], ["Al", 0.9192, 0.5323, 0.6981], ["O", 0.9175, 0.5634, 0.8789], ["O", 0.6795, 0.2212, 0.6717], ["O", 0.259, 0.7747, 0.8121], ["O", 0.5656, 0.311, 0.8072], ["O", 0.5109, 0.9665, 0.4805], ["Al", 0.5732, 0.9012, 0.5249], ["O", 0.728, 0.8962, 0.5439], ["O", 0.0633, 0.9128, 0.5425], ["Y", 0.5176, 0.814, 0.6813], ["O", 0.8812, 0.8689, 0.4455], ["O", 0.8507, 0.3908, 0.6811], ["O", 0.5521, 0.7373, 0.5264], ["Al", 0.5004, 0.3119, 0.857], ["Al", 0.6304, 0.6178, 0.5017], ["O", 0.8765, 0.802, 0.7444], ["O", 0.6412, 0.7253, 0.7294], ["O", 0.3096, 0.3109, 0.5518], ["Al", 0.7532, 0.8086, 0.5944], ["Al", 0.5628, 0.0836, 0.9205], ["O", 0.7753, 0.6758, 0.8141], ["O", 0.3767, 0.3693, 0.4447], ["Y", 0.359, 0.5448, 0.9085], ["O", 0.6593, 0.9511, 0.6824], ["O", 0.6591, 0.4948, 0.747], ["Al", 0.2674, 0.1633, 0.84], ["Y", 0.8565, 0.9083, 0.6859], ["O", 0.5721, 0.1715, 0.8735], ["O", 0.3505, 0.0525, 0.8113], ["Al", 0.7454, 0.8119, 0.8439], ["Al", 0.2098, 0.2137, 0.5235], ["O", 0.765, 0.2594, 0.761], ["Y", 0.9913, 0.536, 0.9371], ["O", 0.0164, 0.0043, 0.9015]]}, "structure_after_r2scan": {"lattice_angstrom": [[10.88, 0.0, 0.0], [0.0, 10.88, 0.0], [0.0, 0.0, 31.51]], "sites_fractional": [["Si", 0.9878, 0.9776, 0.4247], ["Si", 0.2684, 0.2782, 0.4296], ["Si", 0.02, 0.5291, 0.4374], ["Si", 0.2204, 0.7434, 0.4316], ["Si", 0.5344, 0.0228, 0.4347], ["Si", 0.7349, 0.2393, 0.4342], ["Si", 0.4741, 0.4816, 0.4294], ["Si", 0.7786, 0.7673, 0.427], ["Si", 0.1231, 0.3856, 0.3905], ["Si", 0.3763, 0.1217, 0.3929], ["Si", 0.1221, 0.87, 0.3823], ["Si", 0.3692, 0.6319, 0.3909], ["Si", 0.6254, 0.377, 0.3896], ["Si", 0.8749, 0.1308, 0.3902], ["Si", 0.6283, 0.8783, 0.3893], ["Si", 0.8812, 0.6204, 0.3879], ["Si", 0.0023, 0.2537, 0.3467], ["Si", 0.2536, 0.0025, 0.3456], ["Si", 0.9971, 0.7449, 0.3423], ["Si", 0.2494, 0.5046, 0.3455], ["Si", 0.4997, 0.2479, 0.3465], ["Si", 0.7533, 0.0031, 0.3454], ["Si", 0.5, 0.7511, 0.3468], ["Si", 0.7495, 0.4993, 0.3456], ["Si", 0.125, 0.125, 0.3021], ["Si", 0.375, 0.375, 0.3021], ["Si", 0.125, 0.625, 0.3021], ["Si", 0.375, 0.875, 0.3021], ["Si", 0.625, 0.125, 0.3021], ["Si", 0.875, 0.375, 0.3021], ["Si", 0.625, 0.625, 0.3021], ["Si", 0.875, 0.875, 0.3021], ["Si", 0.0, 0.0, 0.259], ["Si", 0.25, 0.25, 0.259], ["Si", 0.0, 0.5, 0.259], ["Si", 0.25, 0.75, 0.259], ["Si", 0.5, 0.0, 0.259], ["Si", 0.75, 0.25, 0.259], ["Si", 0.5, 0.5, 0.259], ["Si", 0.75, 0.75, 0.259], ["Si", 0.125, 0.375, 0.2158], ["Si", 0.375, 0.125, 0.2158], ["Si", 0.125, 0.875, 0.2158], ["Si", 0.375, 0.625, 0.2158], ["Si", 0.625, 0.375, 0.2158], ["Si", 0.875, 0.125, 0.2158], ["Si", 0.625, 0.875, 0.2158], ["Si", 0.875, 0.625, 0.2158], ["Si", 0.0, 0.25, 0.1726], ["Si", 0.25, 0.0, 0.1726], ["Si", 0.0, 0.75, 0.1726], ["Si", 0.25, 0.5, 0.1726], ["Si", 0.5, 0.25, 0.1726], ["Si", 0.75, 0.0, 0.1726], ["Si", 0.5, 0.75, 0.1726], ["Si", 0.75, 0.5, 0.1726], ["Si", 0.125, 0.125, 0.1295], ["Si", 0.375, 0.375, 0.1295], ["Si", 0.125, 0.625, 0.1295], ["Si", 0.375, 0.875, 0.1295], ["Si", 0.625, 0.125, 0.1295], ["Si", 0.875, 0.375, 0.1295], ["Si", 0.625, 0.625, 0.1295], ["Si", 0.875, 0.875, 0.1295], ["Si", 0.9968, 0.0037, 0.0858], ["Si", 0.2508, 0.2466, 0.0878], ["Si", 0.0019, 0.5015, 0.086], ["Si", 0.2478, 0.745, 0.0874], ["Si", 0.4996, 0.0033, 0.0861], ["Si", 0.7491, 0.2503, 0.0841], ["Si", 0.5055, 0.4965, 0.0846], ["Si", 0.7477, 0.7509, 0.0856], ["Si", 0.1269, 0.3684, 0.045], ["Si", 0.3692, 0.1246, 0.0428], ["Si", 0.1179, 0.8678, 0.0461], ["Si", 0.3721, 0.6195, 0.0442], ["Si", 0.6242, 0.3686, 0.0369], ["Si", 0.8728, 0.1265, 0.0394], ["Si", 0.6225, 0.8782, 0.0428], ["Si", 0.874, 0.624, 0.042], ["Si", 0.9974, 0.2617, 0.9983], ["Si", 0.2646, 0.9664, 0.0057], ["Si", 0.9644, 0.7852, 0.0007], ["Si", 0.2648, 0.4754, 0.0022], ["Si", 0.4663, 0.2653, 0.9964], ["Si", 0.7539, 0.9907, 0.9968], ["Si", 0.4767, 0.7658, 0.0039], ["Si", 0.7824, 0.4735, 0.9979], ["Al", 0.054, 0.4233, 0.7575], ["O", 0.1256, 0.7062, 0.619], ["O", 0.8861, 0.1403, 0.8299], ["O", 0.8965, 0.8554, 0.8653], ["O", 0.2543, 0.826, 0.4733], ["Y", 0.3171, 0.9018, 0.869], ["O", 0.3945, 0.6269, 0.581], ["O", 0.9044, 0.6403, 0.6622], ["O", 0.2225, 0.7093, 0.7318], ["O", 0.0882, 0.473, 0.7037], ["O", 0.0606, 0.9679, 0.805], ["Al", 0.3432, 0.7519, 0.7661], ["Al", 0.9097, 0.3496, 0.6291], ["O", 0.1495, 0.7793, 0.8857], ["O", 0.697, 0.9351, 0.819], ["O", 0.1998, 0.2417, 0.4729], ["O", 0.9923, 0.4706, 0.6011], ["O", 0.9052, 0.3808, 0.9851], ["Al", 0.701, 0.3884, 0.7857], ["O", 0.4681, 0.0936, 0.6633], ["Al", 0.1992, 0.3918, 0.8287], ["O", 0.0259, 0.2485, 0.643], ["O", 0.187, 0.9995, 0.9645], ["O", 0.1412, 0.2308, 0.8291], ["O", 0.7748, 0.5325, 0.9506], ["O", 0.5192, 0.5366, 0.4746], ["O", 0.4263, 0.6148, 0.7677], ["Al", 0.5366, 0.7879, 0.9112], ["O", 0.0703, 0.0162, 0.465], ["O", 0.784, 0.288, 0.4792], ["Al", 0.1113, 0.0356, 0.5712], ["Y", 0.8995, 0.8146, 0.5173], ["O", 0.8934, 0.0998, 0.7019], ["O", 0.2946, 0.4995, 0.642], ["Y", 0.1717, 0.3456, 0.6107], ["O", 0.8631, 0.8887, 0.9876], ["O", 0.7473, 0.7044, 0.4741], ["O", 0.4967, 0.192, 0.954], ["O", 0.0873, 0.1956, 0.5605], ["O", 0.3743, 0.3835, 0.9819], ["O", 0.0857, 0.9136, 0.6917], ["Al", 0.0122, 0.8406, 0.9047], ["O", 0.416, 0.3545, 0.6977], ["O", 0.912, 0.533, 0.7531], ["O", 0.0162, 0.4073, 0.8149], ["Al", 0.4951, 0.7517, 0.5799], ["Al", 0.3686, 0.2033, 0.6886], ["O", 0.2545, 0.0918, 0.8908], ["Al", 0.6029, 0.0906, 0.6945], ["O", 0.2895, 0.122, 0.7281], ["O", 0.0012, 0.7434, 0.9514], ["O", 0.6187, 0.759, 0.6165], ["Al", 0.9586, 0.0013, 0.8452], ["O", 0.2128, 0.4318, 0.775], ["Al", 0.9728, 0.636, 0.6126], ["O", 0.0183, 0.2623, 0.7496], ["O", 0.6683, 0.741, 0.8846], ["Al", 0.5556, 0.5967, 0.737], ["O", 0.5453, 0.1002, 0.747], ["O", 0.2698, 0.2109, 0.6449], ["Al", 0.1691, 0.6747, 0.8434], ["O", 0.7856, 0.4405, 0.8291], ["Al", 0.7828, 0.6638, 0.7571], ["O", 0.202, 0.5284, 0.9582], ["Y", 0.4931, 0.4067, 0.5543], ["Y", 0.846, 0.4006, 0.5292], ["O", 0.5289, 0.7072, 0.96], ["Al", 0.178, 0.9451, 0.4979], ["O", 0.4761, 0.916, 0.5709], ["O", 0.3293, 0.7891, 0.6469], ["O", 0.8709, 0.6921, 0.5717], ["O", 0.2527, 0.0531, 0.5331], ["O", 0.6743, 0.4977, 0.5348], ["Al", 0.4539, 0.46, 0.6579], ["O", 0.4956, 0.9432, 0.907], ["Al", 0.2833, 0.651, 0.6205], ["Al", 0.1307, 0.0974, 0.9267], ["O", 0.371, 0.8679, 0.9912], ["O", 0.9624, 0.4938, 0.483], ["O", 0.5578, 0.4142, 0.6204], ["Al", 0.8211, 0.2436, 0.7083], ["Y", 0.0693, 0.812, 0.7637], ["O", 0.6295, 0.1355, 0.4433], ["Al", 0.9925, 0.2392, 0.8054], ["O", 0.2176, 0.5266, 0.8617], ["O", 0.4116, 0.8811, 0.7428], ["Y", 0.0924, 0.1291, 0.6954], ["O", 0.7911, 0.311, 0.5946], ["Al", 0.6496, 0.2748, 0.6193], ["O", 0.1188, 0.6411, 0.4481], ["Al", 0.3978, 0.0366, 0.7593], ["Y", 0.3945, 0.0881, 0.597], ["Y", 0.7148, 0.5435, 0.8834], ["O", 0.5473, 0.2142, 0.5803], ["O", 0.8734, 0.8887, 0.621], ["O", 0.4058, 0.7205, 0.8873], ["O", 0.0445, 0.6551, 0.8103], ["Y", 0.6734, 0.1222, 0.8081], ["O", 0.3455, 0.3125, 0.8502], ["Y", 0.2812, 0.5231, 0.7206], ["Al", 0.173, 0.8535, 0.6486], ["O", 0.6966, 0.037, 0.9526], ["Al", 0.9198, 0.5476, 0.8226], ["O", 0.0626, 0.2236, 0.9535], ["O", 0.5335, 0.4476, 0.8888], ["O", 0.1857, 0.986, 0.6162], ["O", 0.4826, 0.5932, 0.6867], ["Al", 0.9347, 0.5235, 0.6971], ["O", 0.9271, 0.5636, 0.8806], ["O", 0.6855, 0.2156, 0.6715], ["O", 0.2662, 0.777, 0.8137], ["O", 0.5744, 0.3172, 0.808], ["O", 0.5168, 0.9651, 0.4816], ["Al", 0.5785, 0.9007, 0.5263], ["O", 0.735, 0.8938, 0.5447], ["O", 0.0642, 0.911, 0.5388], ["Y", 0.5252, 0.8127, 0.6825], ["O", 0.8846, 0.8713, 0.4455], ["O", 0.8563, 0.3864, 0.6807], ["O", 0.558, 0.7373, 0.5281], ["Al", 0.5097, 0.3136, 0.8579], ["Al", 0.6314, 0.619, 0.5011], ["O", 0.8869, 0.7805, 0.7415], ["O", 0.6475, 0.7273, 0.7301], ["O", 0.3109, 0.3075, 0.556], ["Al", 0.7619, 0.8086, 0.5951], ["Al", 0.5689, 0.0839, 0.921], ["O", 0.7891, 0.671, 0.8139], ["O", 0.3786, 0.3733, 0.4447], ["Y", 0.3668, 0.5406, 0.9095], ["O", 0.6654, 0.9494, 0.6839], ["O", 0.679, 0.5112, 0.7517], ["Al", 0.2804, 0.1633, 0.8426], ["Y", 0.8626, 0.904, 0.6872], ["O", 0.5793, 0.1712, 0.8736], ["O", 0.36, 0.0492, 0.8141], ["Al", 0.7557, 0.8078, 0.8429], ["Al", 0.2137, 0.2134, 0.5251], ["O", 0.7644, 0.2602, 0.7595], ["Y", 0.9968, 0.5389, 0.9396], ["O", 0.0232, 0.0059, 0.8995]]}, "definitions": "The barrier for holes is the channel's valence edge less the insulator's, and that for electrons is the insulator's conduction edge less the channel's. By our own rule, the glass's valence edge passes over one filled level for every 20 anions, which in oxides usually puts it 0.2 to 0.7 eV under the highest, and with nitrogen can put it further. Its conduction edge passes over up to as many empty levels that are spread over fewer than ten atoms.", "run_times": ["r²SCAN and HSE06 on the channel's crystal in our DFT code (8 atoms): 26 s on 16 vCPUs (Intel Xeon).", "melt, quench and vibrations of the glass with PET-MAD, 6 runs (115 atoms): 1,015 to 2,264 s each on 4 vCPUs (AMD EPYC, Intel Xeon).", "r²SCAN relaxation of the glass in our DFT code, 6 runs (115 atoms): 102 to 998 s each on 16 vCPUs (AMD EPYC, Intel Xeon).", "levels of the glass in our DFT code, once with HSE06 and twice with dielectric-dependent PBE0, 6 runs (115 atoms): 194 to 282 s each on 16 vCPUs (AMD EPYC, Intel Xeon).", "melt and quench of the insulator on the channel with PET-MAD, 10 runs (229 atoms): 695 to 1,360 s each on 16 vCPUs (AMD EPYC, Intel Xeon).", "r²SCAN relaxation of the stack in our DFT code, 10 runs (229 atoms): 89 to 233 s each on 16 vCPUs (AMD EPYC, Intel Xeon)."]}